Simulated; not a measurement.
{"film": "amorphous SiOₓ with x = 1.75", "gas": "N₂", "method": "Plane-wave PAW DFT in VASP 6.6.1, at Γ, in fixed periodic cells with one neutral molecule or atom of the gas. The learned potential PET-MAD-S 1.6, with D3, proposed the sites and paths, and chose the optimiser's steps. Any structure here was then relaxed on r²SCAN+rVV10's own forces, with a cutoff of 400 eV and VASP's standard PAW datasets for most non-metals. Those settings also gave the vibrations, and leave multiple bonds such as N₂'s about 1% too long. Energies are single points at those structures, with more accurate datasets and a cutoff of 600 eV, in r²SCAN+rVV10, rev-vdW-DF2, PBE0-D3(BJ) and r²SCAN. The last lacks long-range dispersion, and any of them may prefer another site or path than the first's. Spin is assumed to be absent. Energies have no zero-point or thermal term, unless they say so.", "cells": "The film is modelled by 5 periodic cells, with no surface, which were chosen from 12 for a low energy and a wide gap. Each was built from chosen groups, with no dangling bond, by Wooten, Winer and Weaire's bond switching on our own rough springs, at a chosen 2.2 g/cm³, so its chemistry is assumed, and a deposited film has more defects. The learned potential PET-MAD-S 1.6 then relaxed each, with or without a brief anneal, and kept whichever of 30 or more local disturbances lowered it, and r²SCAN+rVV10 relaxed it to zero stress. This case tried 5 of them, with their atoms relaxed again in VASP.", "check_against_measurements": "This case has no verdict of its own. r²SCAN+rVV10's medians, with zero-point energy, were compared with measurements by marks that were set beforehand. Plain, melt-quenched amorphous SiO₂ passes, against silica glass. For He, Ne, H₂, O₂, Ar and N₂ the barriers to diffusion are off by 0.11 eV (14%) on average, and the permeabilities, at 200 to 1,000 °C, by a factor of 5. With Kr too, the permeabilities' activation energies are off by 0.16 eV (19%). Ar's barriers are too high, and O₂'s and N₂'s too low. SiO₂ of ordinary density that was built by bond switching is too open: its permeabilities are about 30 times too high, and their activation energies just miss their mark of 25%. A looser set of four barriers to diffusion, whose real films may differ from these cells, is off by 44%, and misses its mark of 35%. He's in amorphous ZrSiO₄ is within 1%, and water's is too low by under 10% in SiO₂ and by about a quarter in porous SiCOH, but H₂'s in hydrogenated carbon is six times too high. Against membranes that probably have pores or defects, with no mark, the activation energies of He and H₂ in SiC:H are six to eight times too high, and in the most methylated SiCOH, He's is about 20% too high and CO₂'s a third of the measured one. So a deposited film may pass a gas far more easily than these cells do.", "known_errors": "These are of the barrier to permeation in r²SCAN+rVV10, with percentages of the values' mean size. A case's cells scatter by 0.42 eV (37%) on average, as a standard deviation, so a median of five is itself rough. In cells of 22 films, nearly all of light elements, eight k-points or single points in a second code (our DFT code) each moved it by under 0.01 eV (under 1%) on average. Relaxing at the final settings moved it by 0.02 eV (1%), mostly through one cell that fell by a fifth. In the learned potential, eight copies of the cell with one molecule lowered it by 0.04 eV (3%) on average, and by up to 0.12 eV, in the 20 that converged. A harder search from another seed gave the same value, to 0.03 eV, in 24 of 28 cells, a lower one in two, a higher one in one, and no path in one. ", "film_alone": {"atoms_in_a_cell": {"Si": 40, "O": 70}, "density_g_per_cm3": 2.25, "median_gap_at_Γ_eV": {"r²SCAN+rVV10": 4.66, "rev-vdW-DF2": 4.25, "PBE0-D3(BJ)": 6.37, "r²SCAN": 4.71}}, "definitions": "A cell's path is the lowest that was found on which the gas can go on without end, in any one direction, through the periodic film. A window is a narrow place between two voids, and a top is a maximum of the energy along a path. The barrier to permeation is the highest top's energy minus the free gas's, and is negative where the whole path lies below that. The barrier to diffusion is that top's energy minus the cell's lowest site's, for a gas that has come to equilibrium among the sites. The gas has to stay whole, with no new covalent bond, though it may bind to a metal's ion, and H₂O, NH₃, HF and H₂ to any cation. Nothing here includes pinholes, cracks, grain boundaries, pores wider than a cell or transport after a reaction, any of which can carry far more in a real film. The potential searched the windows, dropping any hop in which the gas reacts, and it alone shows that a path joins up. DFT converged those of its tops that could be the highest, and their rivals, and then relaxed to both sides of the highest. A ring is a loop of the film's bonds at that top. The gas is followed in straight lines from the top to the minima on both sides, and may cross the smallest ring well before or after the top, which counts only if that ring is still whole. A larger ring is also named if one was found around the gas at the top. A top's lowest vibration is taken for the one along the path, and is left out. The gas's vibrations are harmonic, with the film held. One whose force constant is negative or under 0.05 eV/Å² is listed as soft, and is raised to that wherever it's used. The film's strain energy is that of its atoms as they stand, with the gas taken away, minus the relaxed film's. Two of the film's atoms count as bonded up to 0.33 Å beyond their covalent radii's sum, but not a metal to a metal, Si or Ge, nor two cations that only share an edge. A bond is listed as broken or made only if their distance also changes by more than 0.5 Å.", "cells_with_a_value": 5, "median_barrier_to_permeation_eV": {"r²SCAN+rVV10": 0.98, "rev-vdW-DF2": 1.07, "PBE0-D3(BJ)": 1.08, "r²SCAN": 1.26}, "methods_with_dispersion_agree_on_that": {"on_the_sign": true, "spread_eV": 0.1, "as_a_percent_of_r²SCAN+rVV10's": 10}, "median_barrier_to_diffusion_eV": {"r²SCAN+rVV10": 1.29, "rev-vdW-DF2": 1.39, "PBE0-D3(BJ)": 1.4, "r²SCAN": 1.36}, "r²SCAN+rVV10's_medians_with_the_gas's_zero-point_energy_eV": {"permeation": 1.03, "diffusion": 1.33}, "rough_permeability": {"about": "By transition-state theory at each cell's highest top alone: (kT/h) × (q_top/q_gas) × exp(−E/kT) × L²/(3V) ÷ RT. E is the barrier to permeation with no zero-point energy, L the path's repeat and V the cell's volume. q_top is the partition function of the gas's vibrations there, less the lowest, and q_gas the free ideal gas's in a unit volume, both from the bottoms of their wells. Every method takes r²SCAN+rVV10's vibrations. For a dilute gas, the flux through a film is this times the difference in pressure, divided by the thickness. It leaves out other paths and tops, tunnelling, the film's own motion and any change in the film on heating. It's therefore uncertain by a power of ten at best, and by many where the barrier is high, the film is cold or the cells differ.", "median_log10_of_mol_per_m_s_Pa": {"25 °C": {"r²SCAN+rVV10": -32.7, "rev-vdW-DF2": -34.1, "PBE0-D3(BJ)": -34.4, "r²SCAN": -37.4}, "200 °C": {"r²SCAN+rVV10": -26.2, "rev-vdW-DF2": -27.1, "PBE0-D3(BJ)": -27.3, "r²SCAN": -29.2}, "400 °C": {"r²SCAN+rVV10": -22.9, "rev-vdW-DF2": -23.5, "PBE0-D3(BJ)": -23.6, "r²SCAN": -25.0}, "900 °C": {"r²SCAN+rVV10": -19.4, "rev-vdW-DF2": -19.7, "PBE0-D3(BJ)": -19.8, "r²SCAN": -20.6}}, "r²SCAN+rVV10's_in_each_cell": {"25 °C": [-36.2, -20.4, -36.6, -23.7, -32.7], "200 °C": [-28.5, -18.3, -28.7, -20.5, -26.2], "400 °C": [-24.5, -17.2, -24.7, -18.8, -22.9], "900 °C": [-20.4, -15.9, -20.5, -17.0, -19.4]}}, "by_cell": {"cell 1": {"search": "The potential tried 71 windows and relaxed 14 hops among 25 sites, in 15,449 force calls. The path repeats after 11.7 Å. DFT was run at 2 of its 4 tops, and at 0 of rival paths.", "highest_top": {"energy_above_the_free_gas_eV": {"r²SCAN+rVV10": 1.17, "rev-vdW-DF2": 1.39, "PBE0-D3(BJ)": 1.19, "r²SCAN": 1.43}, "r²SCAN+rVV10": {"it_is": "a converged saddle", "zero-point_energy_above_the_free_gas's_eV": 0.06, "gas's_wavenumbers_per_cm": [210, 220, 240, 290, 2480], "gas's_bonds_Å": [1.113], "nearest_contacts_Å": "N···O 2.56, N···O 2.58, N···O 2.62, N···O 2.65, N···O 2.77, N···O 2.84", "gas's_Bader_charge": -0.03, "from_its_centre_to_the_untouched_film's_nearest_atom_Å": 2.13, "film's_largest_move_Å": "O 0.49", "film's_strain_energy_eV": 0.45, "film's_bonds_changed": "none", "gas's_atoms_from_its_centre_Å": "N -0.46 -0.27 -0.16; N 0.46 0.27 0.16", "film's_atoms_within_4_Å_of_that_centre": "O 0.81 -0.17 -2.40; O 1.69 -1.86 -0.57; O -0.57 -1.28 2.26; O -1.96 1.92 -0.20; Si -0.81 0.24 2.71; Si 2.03 -1.13 -1.95; O 0.47 3.02 -0.07; Si -2.23 1.60 1.39; O 0.62 1.01 2.89; Si -0.89 2.88 -0.97; O -0.44 2.20 -2.36; Si 0.13 1.01 -3.28; Si 1.75 -3.26 0.24; O 0.69 -3.38 1.47; Si -0.45 -2.87 2.51; O 3.42 -0.29 -1.79"}}, "barrier_to_diffusion_eV": {"r²SCAN+rVV10": 1.5, "rev-vdW-DF2": 1.67, "PBE0-D3(BJ)": 1.49, "r²SCAN": 1.51}, "the_step_across_that_top_in_r²SCAN+rVV10": {"gas's_move_Å": 6.2, "film's_largest_move_Å": 0.1, "smallest_ring_found_that_the_gas_passes_through": "Si₇O₆", "top_above_the_minima_on_its_two_sides,_at_the_relaxations'_settings_eV": [1.52, 1.37]}}, "cell 2": {"search": "The potential tried 71 windows and relaxed 9 hops among 27 sites, in 13,201 force calls. The path repeats after 11.9 Å. DFT was run at 2 of its 4 tops, and at 0 of rival paths.", "highest_top": {"energy_above_the_free_gas_eV": {"r²SCAN+rVV10": 0.28, "rev-vdW-DF2": 0.43, "PBE0-D3(BJ)": 0.34, "r²SCAN": 0.53}, "r²SCAN+rVV10": {"it_is": "a converged saddle", "zero-point_energy_above_the_free_gas's_eV": 0.04, "gas's_wavenumbers_per_cm": [100, 160, 190, 230, 2500], "gas's_bonds_Å": [1.111], "nearest_contacts_Å": "N···O 2.64, N···O 2.75, N···O 2.83, N···O 2.92, N···O 3.00, N···O 3.02", "gas's_Bader_charge": -0.01, "from_its_centre_to_the_untouched_film's_nearest_atom_Å": 2.34, "film's_largest_move_Å": "O 0.33", "film's_strain_energy_eV": 0.17, "film's_bonds_changed": "none", "gas's_atoms_from_its_centre_Å": "N 0.14 0.52 0.12; N -0.14 -0.52 -0.12", "film's_atoms_within_4_Å_of_that_centre": "O 2.08 -0.45 1.62; O -2.64 0.61 0.02; O -0.19 0.65 -2.70; O -0.08 -1.60 2.59; O 2.65 -1.54 -0.70; O -1.58 2.54 -1.28; Si 3.18 -0.58 0.46; Si 1.51 -1.64 2.53; O 1.09 -1.70 -2.78; Si -0.15 -0.84 -3.33; Si -2.62 2.24 -0.05; O -2.55 -0.87 2.18; Si -0.78 2.17 -2.65; Si -3.40 -0.54 0.86; O 3.47 0.92 -0.06; O -1.57 -1.52 -2.96; O -2.13 2.93 1.36; Si -1.58 -1.69 3.18; Si 2.40 -2.32 -2.08"}}, "barrier_to_diffusion_eV": {"r²SCAN+rVV10": 0.59, "rev-vdW-DF2": 0.73, "PBE0-D3(BJ)": 0.66, "r²SCAN": 0.63}, "the_step_across_that_top_in_r²SCAN+rVV10": {"gas's_move_Å": 6.3, "film's_largest_move_Å": 0.1, "smallest_ring_found_that_the_gas_passes_through": "Si₈O₈", "top_above_the_minima_on_its_two_sides,_at_the_relaxations'_settings_eV": [0.47, 0.61]}}, "cell 3": {"search": "The potential tried 72 windows and relaxed 21 hops among 14 sites, in 23,337 force calls. The path repeats after 11.8 Å. DFT was run at 1 of its 3 tops, and at 3 of rival paths.", "highest_top": {"energy_above_the_free_gas_eV": {"r²SCAN+rVV10": 1.21, "rev-vdW-DF2": 1.35, "PBE0-D3(BJ)": 1.3, "r²SCAN": 1.48}, "r²SCAN+rVV10": {"it_is": "a converged saddle", "zero-point_energy_above_the_free_gas's_eV": 0.06, "gas's_wavenumbers_per_cm": [180, 190, 250, 300, 2490], "gas's_bonds_Å": [1.112], "nearest_contacts_Å": "N···O 2.51, N···O 2.61, N···O 2.64, N···O 2.71, N···O 2.92, N···Si 2.94", "gas's_Bader_charge": -0.02, "from_its_centre_to_the_untouched_film's_nearest_atom_Å": 1.9, "film's_largest_move_Å": "O 0.92", "film's_strain_energy_eV": 0.66, "film's_bonds_changed": "none", "gas's_atoms_from_its_centre_Å": "N -0.42 0.10 0.34; N 0.42 -0.10 -0.34", "film's_atoms_within_4_Å_of_that_centre": "O 1.15 -1.81 1.34; O 0.51 2.53 0.27; O -0.73 1.64 -1.97; O -1.14 -2.45 -0.20; O -1.76 -0.82 -2.15; Si 0.23 -2.90 0.55; Si -0.48 2.88 -0.95; Si -2.07 0.75 -2.22; Si 1.12 2.42 1.74; O 2.33 1.35 1.79; Si -2.16 -2.21 -1.45; O -0.01 1.97 2.84; O -3.17 1.15 -1.09; Si 2.76 -1.76 1.61; O 3.54 -1.11 0.33; O 1.27 -3.55 -0.52; O -1.92 3.33 -0.35"}}, "barrier_to_diffusion_eV": {"r²SCAN+rVV10": 1.46, "rev-vdW-DF2": 1.57, "PBE0-D3(BJ)": 1.55, "r²SCAN": 1.51}, "the_step_across_that_top_in_r²SCAN+rVV10": {"gas's_move_Å": 7.3, "film's_largest_move_Å": 0.1, "smallest_ring_found_that_the_gas_passes_through": "Si₇O₇", "top_above_the_minima_on_its_two_sides,_at_the_relaxations'_settings_eV": [1.48, 1.42]}}, "cell 4": {"search": "The potential tried 71 windows and relaxed 11 hops among 18 sites, in 12,470 force calls. The path repeats after 11.6 Å. DFT was run at 1 of its 6 tops, and at 0 of rival paths.", "highest_top": {"energy_above_the_free_gas_eV": {"r²SCAN+rVV10": 0.45, "rev-vdW-DF2": 0.55, "PBE0-D3(BJ)": 0.54, "r²SCAN": 0.71}, "r²SCAN+rVV10": {"it_is": "a converged saddle", "zero-point_energy_above_the_free_gas's_eV": 0.05, "gas's_wavenumbers_per_cm": [140, 180, 240, 250, 2490], "gas's_bonds_Å": [1.112], "nearest_contacts_Å": "N···O 2.63, N···O 2.63, N···O 2.74, N···O 2.79, N···O 2.81, N···O 2.88", "gas's_Bader_charge": -0.03, "from_its_centre_to_the_untouched_film's_nearest_atom_Å": 2.38, "film's_largest_move_Å": "O 0.25", "film's_strain_energy_eV": 0.15, "film's_bonds_changed": "none", "gas's_atoms_from_its_centre_Å": "N 0.44 -0.28 -0.20; N -0.44 0.28 0.20", "film's_atoms_within_4_Å_of_that_centre": "O -1.04 -2.38 0.37; O -0.20 2.44 -1.26; O 0.26 -1.25 2.46; O -0.40 0.40 -2.87; O 0.90 2.47 1.30; O -2.30 -1.13 -1.61; O 2.77 0.93 -1.00; Si -0.61 -2.51 1.93; Si 0.03 3.22 0.15; Si 2.12 1.62 1.99; Si -1.95 -2.57 -0.95; Si 0.11 1.94 -2.76; Si -1.99 -0.01 -2.76; Si 1.41 -0.30 3.10; Si 3.51 0.64 0.41; O -2.66 1.40 -2.29; O 3.62 -0.98 0.62; O -1.45 3.58 0.76"}}, "barrier_to_diffusion_eV": {"r²SCAN+rVV10": 0.74, "rev-vdW-DF2": 0.82, "PBE0-D3(BJ)": 0.84, "r²SCAN": 0.79}, "the_step_across_that_top_in_r²SCAN+rVV10": {"gas's_move_Å": 6.1, "film's_largest_move_Å": 0.1, "smallest_ring_found_that_the_gas_passes_through": "Si₇O₆", "top_above_the_minima_on_its_two_sides,_at_the_relaxations'_settings_eV": [0.7, 0.57]}}, "cell 5": {"search": "The potential tried 73 windows and relaxed 31 hops among 26 sites, in 26,166 force calls. The path repeats after 11.8 Å. DFT was run at 1 of its 4 tops, and at 1 of rival paths.", "highest_top": {"energy_above_the_free_gas_eV": {"r²SCAN+rVV10": 0.98, "rev-vdW-DF2": 1.07, "PBE0-D3(BJ)": 1.08, "r²SCAN": 1.26}, "r²SCAN+rVV10": {"zero-point_energy_above_the_free_gas's_eV": 0.05, "gas's_wavenumbers_per_cm": [140, 180, 260, 290, 2480], "gas's_bonds_Å": [1.113], "nearest_contacts_Å": "N···O 2.54, N···O 2.59, N···O 2.67, N···O 2.80, N···Si 2.91, N···O 2.93", "gas's_Bader_charge": -0.02, "from_its_centre_to_the_untouched_film's_nearest_atom_Å": 1.96, "film's_largest_move_Å": "O 0.62", "film's_strain_energy_eV": 0.57, "film's_bonds_changed": "none", "gas's_atoms_from_its_centre_Å": "N -0.12 0.41 0.36; N 0.12 -0.41 -0.36", "film's_atoms_within_4_Å_of_that_centre": "O -2.51 -0.35 -0.07; O 2.34 1.00 -0.82; O 2.01 0.32 1.84; Si 2.86 0.15 0.44; O 0.48 1.50 -2.57; Si -2.67 0.54 -1.41; O 0.83 -2.91 0.69; O -1.93 1.98 -1.45; O 2.85 -1.40 -0.06; Si -2.63 -1.37 1.19; O -1.93 -0.20 -2.65; O -1.61 -2.62 1.29; Si 2.05 1.72 -2.21; O -2.36 -0.47 2.51; Si -0.77 2.53 -2.45; O 0.00 0.11 3.61; O -1.43 -2.67 -1.99; Si 1.61 0.11 3.40; Si 2.41 -2.87 0.42; O 1.18 3.57 0.39; Si -0.50 -3.74 1.00"}}, "barrier_to_diffusion_eV": {"r²SCAN+rVV10": 1.29, "rev-vdW-DF2": 1.39, "PBE0-D3(BJ)": 1.4, "r²SCAN": 1.36}, "the_step_across_that_top_in_r²SCAN+rVV10": {"gas's_move_Å": 9.1, "film's_largest_move_Å": 0.0, "smallest_ring_found_that_the_gas_passes_through": "Si₇O₇", "top_above_the_minima_on_its_two_sides,_at_the_relaxations'_settings_eV": [1.23, 1.29]}}}, "run_times": ["r²SCAN+rVV10 relaxation and vibrations of the free gas, in VASP (2 atoms): 443 s on 16 vCPUs (Intel Xeon).", "single points in r²SCAN+rVV10, then rev-vdW-DF2, then r²SCAN, then PBE0-D3(BJ), in VASP, 16 runs (2 to 112 atoms): 156 to 1,757 s each on 16 vCPUs (AMD EPYC, Intel Xeon).", "r²SCAN+rVV10 relaxation of the film alone, in VASP, 8 runs (110 atoms): 211 to 764 s each on 16 vCPUs (AMD EPYC, Intel Xeon).", "the search for sites and paths with the learned potential PET-MAD-S 1.6, 5 runs (112 atoms): 1,887 to 5,217 s each on 16 vCPUs (AMD EPYC, Intel Xeon).", "r²SCAN+rVV10 relaxation of the gas at a site, in VASP, 19 runs (112 atoms): 215 to 968 s each on 16 vCPUs (AMD EPYC, Intel Xeon).", "r²SCAN+rVV10 search for the saddle at a top, in VASP, 11 runs (112 atoms): 459 to 980 s each on 16 vCPUs (AMD EPYC, Intel Xeon).", "r²SCAN+rVV10 relaxations from both sides of the highest top, in VASP, 5 runs (112 atoms): 1,572 to 2,542 s each on 16 vCPUs (AMD EPYC, Intel Xeon).", "single points in r²SCAN+rVV10, in VASP, 10 runs (110 atoms): 217 to 412 s each on 16 vCPUs (AMD EPYC, Intel Xeon).", "r²SCAN+rVV10 vibrations of the gas in the held film, in VASP, 10 runs (112 atoms): 781 to 1,951 s each on 16 vCPUs (AMD EPYC, Intel Xeon)."]}